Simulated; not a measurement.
{"formula": "Ca3Ga4O9", "space_group": "Cmm2", "property": "relaxed structure and formation energy", "method": {"name": "r²SCAN", "program": "dft", "known_error": "On oxides and halides in our tests, it missed measured formation enthalpies by 0.07 eV per atom and volumes by 1% on average. Its competing phases and elements may have used any of our builds. Put on one zero, their energies agreed within 0.13 meV per atom in nine of ten, but about one magnetic run in fifty ended in another state."}, "notes": ["The hull is built from a list of measured and predicted phases of these elements, in the same method. Most of those were relaxed by a learned potential and then loosely by DFT, which in a few left the potential's cell as it was.", "A label such as Ca1 counts that element's sites, in the structure's order.", "The formation energy is relative to fcc Ca, α-Ga and O₂ molecules.", "Our list of phases has no other structure of this formula, so none was compared.", "The gap in r²SCAN is typically 20 to 30% too narrow, by our tests."], "values": {"formation_energy_eV_per_atom": -2.57, "energy_above_hull_meV_per_atom": 0, "cohesive_energy_eV_per_atom": 5.27, "band_gap_eV": 3.37, "gap_is_direct": true, "least_direct_gap_eV": 3.37, "density_g_per_cm3": 4.24, "volume_Å3_per_atom": 13.31, "magnetic_order": "none", "dimensions_of_bonding": 3, "is_polar": true, "nearest_neighbours_Å": {"Ga–O": 1.78, "Ca–O": 2.25}, "neighbours": {"Ca1": "6 O (2 at 2.34 and 4 at 2.36 Å) [CaO₆ trigonal prism]", "Ca2": "8 O at 2.41 to 2.84 Å [distorted CaO₈ square antiprism]", "Ca3": "8 O (6 at 2.34 to 2.61 and 2 at 2.97 Å)", "Ca4": "6 O (5 at 2.25 to 2.39 and 1 at 2.84 Å) [CaO₆ octahedron, uneven bonds, angles 67 to 113°]", "Ga1, Ga2, Ga3 and Ga4": "4 O at 1.78 to 1.95 Å [GaO₄ tetrahedron, angles 98 to 119°]", "O1, O2, O3 and O7": "2 Ga at 1.83 to 1.90 Å (113 to 122° apart) and 2 Ca at 2.34 to 2.61 Å", "O4, O6 and O8": "1 Ga at 1.78 to 1.80 Å and 3 Ca at 2.25 to 2.59 Å", "O5": "3 Ga (1 at 1.94 and 2 at 1.95 Å) and 2 Ca at 2.84 Å", "O9 and O10": "2 Ga at 1.81 to 1.87 Å (109 to 112° apart) and 2 Ca (1 at 2.29 to 2.41 and 1 at 2.84 to 2.97 Å)"}, "shortest_distances_of_other_pairs_Å": {"Ga–Ga": 3.0, "Ca–Ga": 3.15, "Ca–Ca": 3.28}, "lowest_mixture_of_other_formulas": [{"formula": "Ca5Ga6O14", "space_group": "Cmc2_1", "share_of_atoms": 0.781, "formation_energy_eV_per_atom": -2.594, "structure_is_from": "the Materials Project"}, {"formula": "CaGa2O4", "space_group": "Pna2_1", "share_of_atoms": 0.219, "formation_energy_eV_per_atom": -2.459, "structure_is_from": "the Materials Project"}], "energy_above_that_mixture_meV_per_atom": -5}, "measured": ["Measured at an unlisted temperature: a = 14.358 Å, b = 16.825 Å and c = 5.321 Å (Monatshefte für Chemie 112, 149, 1981; COD 2002329). The relaxed volume is 0.6% smaller. In the measured cell, the relaxed fractional coordinates put every atom within 0.16 Å of its measured place.", "Measured: volume 13.39 Å³/atom (diffraction)."], "structure": {"cell": {"a": 14.346, "b": 16.776, "c": 5.309}, "sites": [["Ca", "2a", 0, 0, 0], ["Ca", "4d", 0.2401, 0, 0.0519], ["Ca", "4e", 0, 0.4022, 0.0957], ["Ca", "8f", 0.1295, 0.2097, 0.0381], ["Ga", "4d", 0.3878, 0, 0.6121], ["Ga", "4e", 0, 0.2624, 0.532], ["Ga", "8f", 0.1088, 0.0941, 0.5148], ["Ga", "8f", 0.2005, 0.3346, 0.5649], ["O", "2b", 0, 0.5, 0.7802], ["O", "4c", 0.25, 0.25, 0.761], ["O", "4d", 0.1021, 0, 0.343], ["O", "4d", 0.3914, 0, 0.2728], ["O", "4e", 0, 0.1543, 0.4038], ["O", "4e", 0, 0.2718, 0.869], ["O", "8f", 0.1006, 0.3048, 0.3645], ["O", "8f", 0.1133, 0.0899, 0.8505], ["O", "8f", 0.1697, 0.4149, 0.7782], ["O", "8f", 0.207, 0.1393, 0.3412]], "relaxed_in": "r²SCAN", "before_relaxation": {"source": "a measured one from the Crystallography Open Database", "space_group": "Cmm2", "cell": {"a": 14.358, "b": 16.825, "c": 5.321}, "sites": [["Ca", "2a", 0, 0, 0], ["Ca", "4d", 0.2399, 0, 0.0509], ["Ca", "4e", 0, 0.4017, 0.0902], ["Ca", "8f", 0.1293, 0.2096, 0.0038], ["Ga", "4d", 0.3878, 0, 0.6102], ["Ga", "4e", 0, 0.2623, 0.5295], ["Ga", "8f", 0.1088, 0.0939, 0.5127], ["Ga", "8f", 0.2005, 0.3346, 0.5634], ["O", "2b", 0, 0.5, 0.774], ["O", "4c", 0.25, 0.25, 0.757], ["O", "4d", 0.104, 0, 0.346], ["O", "4d", 0.391, 0, 0.272], ["O", "4e", 0, 0.154, 0.402], ["O", "4e", 0, 0.272, 0.867], ["O", "8f", 0.102, 0.304, 0.364], ["O", "8f", 0.115, 0.089, 0.85], ["O", "8f", 0.169, 0.415, 0.773], ["O", "8f", 0.206, 0.139, 0.343]]}}, "notes_on_the_results": {"notes": ["DFT reaches this structure both by itself and after a learned potential has taken the relaxation's first steps. No distortion of lower symmetry was looked for, except any that an order of spins or orbitals brings, so the crystal may be unstable against one.", "Through its 6 O, Ca1 shares faces with 2 Ca, and corners with 4 Ca (Ca–O–Ca 120°) and 8 Ga. Through their 8 O, Ca2 and Ca3 each share a face with 1 Ca, edges with 4 Ca and 3 Ga, and corners with 7 Ga. Through its 6 O, Ca4 shares edges with 3 Ca and 2 Ga, and corners with 2 Ca (Ca–O–Ca 103 to 120°) and 7 Ga. Through its 4 O, each Ga shares edges with 0 to 3 Ca, and corners with 3 to 8 Ca and 3 to 4 Ga (Ga–O–Ga 106 to 122°).", "The relaxed crystal is itself among the listed phases, one from the Materials Project, and the Materials Project or the COD lists a sample in its space group.", "No moments survive from a start with parallel spins.", "The band gap is direct, at Γ."]}, "run_times": {"relaxation_and_ground_state": ["The learned potential PET-MAD, first guess at the structure, which DFT may not use (48 atoms): 49 s on 4 vCPUs (AMD EPYC).", "r²SCAN single point, 3 runs (48 atoms): from 16 s to 31 s (both of those: 16 k-points, spin-polarised) on 16 vCPUs (AMD EPYC), summing to 74 s.", "r²SCAN relaxation, 2 runs (48 atoms, 5 steps): 27 s (16 k-points) and 43 s (12 k-points) on 16 vCPUs (Intel Xeon).", "r²SCAN single point with band energies, 2 runs (48 atoms, 16 k-points): 11 s (bands at 4 k-points) and 34 s (bands at 46 k-points) on 16 vCPUs (AMD EPYC).", "Together these used 54 vCPU-minutes."]}}